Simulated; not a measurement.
{"formula": "LuAgSe2", "space_group": "P-3m1", "property": "refractive index and optical absorption", "method": {"name": "r²SCAN by independent particles, moved to HSE06's gap, without excitons, local fields, phonons or spin–orbit coupling", "program": "dft", "known_error": "In our tests on 54 crystals with direct gaps over 1.2 eV, it missed the refractive index measured below the gap by 3% on average, while Abbe numbers were about a quarter too high, and absorption near the edge was often only half the measured."}, "notes": ["The onsets share the error of HSE06's gap. In our tests on 80 compounds of Cu or Ag, HSE06 missed the measured gap by 0.35 eV on average, and was usually too narrow.", "The remaining notes are on the crystal's structure and ground state.", "r²SCAN puts Cu's and Ag's filled d levels too high, so such a compound's gap is typically 0.6 to 1.1 eV too narrow, and can close."], "caution": "Some of these results are doubtful; see the notes after them.", "structure": {"cell": {"a": 4.01, "c": 6.676}, "sites": [["Ag", "1a", 0, 0, 0], ["Lu", "1b", 0, 0, 0.5], ["Se", "2d", "1/3", "2/3", 0.2605]], "relaxed_in": "r²SCAN", "starting_structure": "a calculated one from the Alexandria database"}, "values": {"refractive_index_at_long_wavelengths": 2.8, "electronic_permittivity": 7.85, "refractive_index_at_589_nm": 3.11, "refractive_index_at_589_nm_by_polarisation": {"across c": 3.12, "along c": 3.1}, "birefringence_at_long_wavelengths": 0.012, "birefringence_at_589_nm": 0.022, "abbe_number": null, "onset_of_direct_absorption_at_1_per_μm_eV": 2.61, "onset_above_band_gap_eV": 0.57, "onset_of_direct_absorption_at_10_per_μm_eV": 2.82, "direct_absorption_at_589_nm_per_μm": 0, "efficiency_of_an_ideal_solar_cell_0.5_μm_thick_by_direct_absorption_percent": 7.7}, "ground_state": {"method": "r²SCAN", "program": "dft", "energy_above_hull_meV_per_atom": 10, "magnetic_order": "none"}, "notes_on_the_results": {"notes": ["Every transition is moved up by 0.57 eV, which makes the least direct gap 2.61 eV, as in HSE06. The band gap in HSE06 is 2.04 eV, and without phonons nothing is absorbed between the two.", "The transition across r²SCAN's least direct gap, at L, is allowed: its Kane energy 2|p|²/m is 2.02 eV, as a mean over polarisations (1.1 across c and 3.9 along c).", "The polarisations' onsets lie close together: their spread, from where one reaches 1 per μm to where all do, is 0.01 eV.", "Up to 10 eV, the mean ε₂, smoothed by 0.1 eV, has peaks of 11 at 4.3 eV and 9.4 at 6.1 eV.", "The mean index rises by 0.4273 from 656 to 486 nm, for an Abbe number of 5.0, which doesn't count, since the crystal absorbs at or near those wavelengths.", "Sunlight (AM1.5G) offers 13.8 mA/cm² above the band gap of 2.04 eV, of which a film 500 nm thick on a mirror, with no reflection at its front, absorbs 4.9 by direct transitions. With only the radiative loss of a perfect absorber with that gap, a film's efficiency would be 7.7%. With so indirect a gap a real film also absorbs with a phonon's help, as silicon does, and could be far more efficient.", "Spin–orbit coupling, which is left out, narrows the least direct gap by 0.08 eV, and may move the onsets by as much."]}, "run_times": {"this_property": ["HSE06 single point with band energies (4 atoms, 144 k-points, bands at 3 k-points): 17 s on 16 vCPUs (Intel Xeon).", "r²SCAN single point with independent-particle optics (4 atoms, 240 k-points, 61 bands, k·p interpolation between the k-points): 27 s on 4 vCPUs (Intel Xeon).", "r²SCAN single point with independent-particle optics (4 atoms, 240 k-points, 1 k-point for the optics, 13 empty bands): 7 s on 4 vCPUs (Intel Xeon).", "Together these used 6.8 vCPU-minutes."]}}